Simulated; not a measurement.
{"formula": "Sn3Se2S2", "space_group": "C2/m", "property": "effective masses", "method": {"name": "r²SCAN+rVV10 without spin–orbit coupling or phonons, as the bare bands' conductivity masses, averaged over each edge's carriers at 300 K", "program": "The DFT code and BoltzTraP2 26.3.1", "known_error": "In our tests against HSE06 with spin–orbit coupling, r²SCAN's mean masses were 8% off for the electrons of 12 semiconductors and 13% off for the holes of nine, which were mostly too light."}, "notes": ["A carrier's mass is the harmonic mean over directions.", "The distance to the next band is the least at one k-point, among the states within 0.1 eV of the edge.", "Coordinates of k are in the reciprocal axes of the conventional cell."], "caution": "The crystal's structure or ground state is in some doubt; see the notes after the results.", "structure": {"cell": {"a": 12.36, "b": 3.861, "c": 9.126, "beta": 116.39}, "sites": [["Sn", "2a", 0, 0, 0], ["Sn", "4i", 0.206, 0, 0.7266], ["Se", "4i", 0.1508, 0, 0.3156], ["S", "4i", 0.3713, 0, 0.0372]], "relaxed_in": "r²SCAN+rVV10", "starting_structure": "a calculated one from the Alexandria database"}, "values": {"electron_mass_mₑ": 0.4, "electron_masses_by_direction_mₑ": {"along b": 0.25, "at 15° from the normal to the bc plane": 0.33, "at 15° from c": 2.1}, "electron_density_of_states_mass_mₑ": 0.58, "effective_density_of_conduction_states_at_300_K_per_cm3": 1.1e+19, "conduction_bottom_at": "Γ", "distance_to_the_next_conduction_band_eV": 2.16, "hole_mass_mₑ": 0.99, "hole_masses_by_direction_mₑ": {"at 3° from [10−1]": 0.62, "at 16° from [101]": 1.3, "along b": 1.6}, "hole_density_of_states_mass_mₑ": 1.6, "effective_density_of_valence_states_at_300_K_per_cm3": 5e+19, "valence_top_at": "near k = (1, 0.06, −0.5)", "distance_to_the_next_valence_band_eV": 0.44}, "ground_state": {"method": "r²SCAN+rVV10", "program": "dft", "energy_above_hull_meV_per_atom": 44, "magnetic_order": "none"}, "notes_on_the_results": {"notes": ["The remaining notes are on the crystal's structure and ground state.", "The crystal's relaxation began in space group P-1 with 7 atoms in the primitive cell, and ended within 0.03 Å of the higher symmetry of space group C2/m.", "At its size, the gap in r²SCAN+rVV10 is typically 20 to 40% too narrow, by our tests, and can be under half the real one."]}, "run_times": {"this_property": ["r²SCAN+rVV10 single point with band energies, 5 runs (7 atoms, 120 k-points): from 7 s (bands at 169 k-points) to 10 s (bands at 320 k-points) on 16 vCPUs (AMD EPYC), summing to 45 s.", "r²SCAN+rVV10 single point with band energies (7 atoms, 120 k-points, bands at 1 k-point): 13 s on 4 vCPUs (AMD EPYC).", "BoltzTraP2, band interpolation and Boltzmann transport (7 atoms, 3 bands, 681 irreducible k-points): 14 s on 4 vCPUs (AMD EPYC).", "Together these used 14 vCPU-minutes."]}}